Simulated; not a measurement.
{"formula": "CaSi2B2O8", "space_group": "Pnma", "property": "the electronic and static permittivities, Born charges and optical vibrations at Γ", "method": {"name": "the dielectric response, starting from the crystal as relaxed in r²SCANh", "program": "our DFT code", "run_in": "r²SCANh", "as_run": ["Our DFT code calculated the response to a field and the vibrations at Γ by perturbation theory in r²SCANh, for the relaxed crystal. The force constants come from a coarser k-mesh than usual, and are corrected by the change that r²SCAN shows between the two."], "by_quantity": ["birefringence: r²SCANh, of the electrons alone, at long wavelengths; in size", "refractive index: r²SCANh, of the electrons alone, at long wavelengths"], "in_general": "Perturbation theory gives the electronic permittivity and, except in most magnets, the Born charges. Where it can't take the ground state's functional, another stands in. Harmonic vibrations give the ions' part. Against measurements, r²SCAN's electronic permittivity was typically 5% off (HSE06's 2%), at worst 31% high or 66% low, and the top frequency 3%. Across 120 crystals, r²SCAN's static permittivity was typically 4% off below 20, and 21% above. Our DFT code gives the electrons' response and force constants. A repeat uses VASP. Our own scripts take slopes where runs give only forces or Berry phases, impose symmetry and sum rules, find the modes, and apply Gonze and Lee's formulas."}, "notes": ["Our DFT code calculated the response to a field and the vibrations at Γ by perturbation theory in r²SCANh, for the relaxed crystal. The force constants come from a coarser k-mesh than usual, and are corrected by the change that r²SCAN shows between the two."], "structure": {"cell": {"a": 8.024, "b": 7.719, "c": 8.753}, "sites": [["Ca", "4c", 0.1148, 0.25, 0.0768], ["Si", "8d", 0.0531, 0.0555, 0.6925], ["B", "8d", 0.2417, 0.0795, 0.4195], ["O", "4c", 0.3165, 0.25, 0.429], ["O", "4c", 0.4863, 0.25, 0.8364], ["O", "8d", 0.1009, 0.0784, 0.3141], ["O", "8d", 0.1262, 0.0421, 0.8649], ["O", "8d", 0.1931, 0.0035, 0.5679]], "relaxed_in": "r²SCANh", "starting_structure": "a measured one from the Crystallography Open Database"}, "values": {"electronic_permittivity": 2.64, "static_permittivity": 6.9, "refractive_index": 1.624, "birefringence": 0.005, "lowest_optical_vibration_at_Γ_in_cm⁻¹": 102, "highest_vibration_at_Γ_without_the_longitudinal_shift_in_cm⁻¹": 1193, "highest_vibration_at_Γ_with_the_longitudinal_shift_in_cm⁻¹": 1232}, "notes_on_the_results": {"notes": ["Electronic permittivity ε∞, with the ions held: 2.63 along a, 2.64 along b and 2.64 along c, with a mean of 2.64. Well below the gap and above the vibrations, the mean gives a refractive index of 1.624, and the birefringence is 0.005.", "Born charges in e, as means over directions, with their range over an element's sites: Ca +2.48, Si +3.25, B +2.56, O −1.78 to −1.71.", "Static permittivity, with the ions free and the cell held: 6.75 along a, 7.13 along b and 6.69 along c, with a mean of 6.86. Of the 4.22 that the ions add to the mean, 0.65 comes from the vibration at 196 cm⁻¹ (kinetic energy 77% Ca and 14% O), 0.45 from that at 203 cm⁻¹ (72% Ca and 22% O) and 0.40 from that at 210 cm⁻¹ (78% Ca and 16% O). The lowest vibration that adds 0.1 or more is at 102 cm⁻¹ (72% O and 16% Si), and adds 0.19. The polar vibrations' mean frequency, weighted by what each adds and taken over inverse squares, is 235 cm⁻¹.", "Optical vibrations at Γ, without the longitudinal shift, run from 102 to 1193 cm⁻¹, and number 153. The lowest one's kinetic energy is 72% O and 16% Si, and the highest one's 51% O and 41% B. With the field that a long polar wave brings, the highest frequency in any direction is 1232 cm⁻¹, and that vibration's kinetic energy is 57% O, 21% B and 21% Si."]}, "run_times": {"this_calculation": ["Our DFT code, r²SCANh DFPT Γ-point phonons with their ground state (52 atoms, 8 k-points): 53 min on 32 vCPUs (AMD EPYC).", "Our DFT code, r²SCAN DFPT Γ-point phonons with their ground state, 2 runs (52 atoms): 94 s (8 k-points) and 2.3 min (3×3×3 k-mesh) on 16 vCPUs (AMD EPYC).", "Our DFT code, r²SCANh single point (52 atoms, 4 k-points): 24 s on 16 vCPUs (AMD EPYC).", "Our DFT code, r²SCANh DFPT permittivity and Born charges with their ground state (52 atoms, 4 k-points): 6.0 min on 16 vCPUs (AMD EPYC).", "Together these used 31 vCPU-hours."]}}